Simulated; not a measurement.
{"formula": "Mn2Ga", "space_group": "Pnma", "property": "magnetic moments under pressure", "method": {"name": "r²SCAN, from cells of slightly less and more volume with the shape and atoms relaxed, at 0 K", "program": "dft", "known_error": "In our tests of r²SCAN on three strongly magnetic metals, the net moment's fall with pressure was within 12% of the measured one in two of them, but three times too small in YFe₂, and in 29 crystals whose d ln m/d ln V was 1 or more, another meta-GGA found no magnetic order in half, and typically differed by a factor of two in the rest."}, "notes": ["r²SCAN can give V, Cr or Mn moments that are too large, or that the real metal lacks, and may then make it far too soft. In one test, on ten metals in which a third or more of the atoms were of those elements and had at least 1 μB, three bulk moduli were 24 to 43% below the measured ones, and the rest within 18%.", "The remaining notes are on the crystal's structure and ground state.", "r²SCAN can give a metal moments that are too large, or that the real one lacks, and can choose the wrong order.", "r²SCAN's large moments on Mn made several metals' volumes over 5% too large in our tests."], "caution": "The crystal's structure or ground state is in some doubt; see the notes after the results.", "structure": {"cell": {"a": 5.419, "b": 3.965, "c": 8.044}, "sites": [["Mn", "4c", 0.0806, 0.25, 0.2272], ["Mn", "4c", 0.1549, 0.25, 0.5678], ["Ga", "4c", 0.1848, 0.25, 0.8932]], "relaxed_in": "r²SCAN", "starting_structure": "a calculated one from the Alexandria database"}, "values": {"log_moment_slope_with_log_volume": 0.79, "hydrostatic_bulk_modulus_GPa": 75.7}, "ground_state": {"method": "r²SCAN", "program": "dft", "energy_above_hull_meV_per_atom": 25, "magnetic_order": "antiferromagnetic"}, "notes_on_the_results": {"notes": ["With 2% less and more volume (steps of 0.02 in ln V), and the shape and atoms relaxed, in the same magnetic order, the pressure changes by +1.58 and −1.45 GPa, which is a bulk modulus of 75.7 GPa. Each 1% of volume changes a by 0.40%, b by 0.34% and c by 0.26%.", "The integral of the spin density's size, which is 2.54 μB per atom, changes by −1.61% when squeezed and by +1.55% when stretched, so d ln m/d ln V is 0.79.", "The remaining notes are on the crystal's structure and ground state.", "Another structure of this formula, one built by analogy with a form of Ni₂Ga, in space group P3m1, lies 7 meV per atom below the crystal."]}, "run_times": {"this_property": ["r²SCAN relaxation in a fixed cell, 8 runs (12 atoms, 500 k-points, spin-polarised): from 29 s (2 steps) to 1.7 min (4 steps) on 16 vCPUs, summing to 8.3 min."]}}